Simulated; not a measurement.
{"formula": "KNiF3", "space_group": "Pm-3m", "property": "refractive index and optical absorption", "method": {"name": "r²SCAN+U by independent particles, moved to HSE06's gap, without excitons, local fields, phonons or spin–orbit coupling", "program": "dft", "known_error": "We have no test on magnets, and in our tests on 54 other crystals with direct gaps over 1.2 eV, it missed the refractive index measured below the gap by 3% on average."}, "notes": ["In a magnet one shift for all transitions is crude, and those within an ion's own shell, which colour many such crystals, are missing.", "The onsets share the error of HSE06's gap. In our tests on 44 magnetic insulators of 3d metals, HSE06 missed the measured gap, mostly an edge of absorption, by 0.7 eV on average, and was usually too wide.", "The remaining notes are on the crystal's structure and ground state.", "In our tests on five chlorides and bromides, the gap in r²SCAN with a U was up to 1.5 eV too narrow. We have tested no fluoride, whose gap may be several eV too narrow.", "r²SCAN+U can choose the wrong magnetic order, or give one to a crystal that really has none."], "caution": "The crystal's structure or ground state is in some doubt; see the notes after the results.", "structure": {"cell": {"a": 4.016}, "sites": [["K", "1a", 0, 0, 0], ["Ni", "1b", 0.5, 0.5, 0.5], ["F", "3c", 0, 0.5, 0.5]], "relaxed_in": "r²SCAN+U (U = 2.4 eV on Ni)", "starting_structure": "a measured one from the Crystallography Open Database"}, "values": {"refractive_index_at_long_wavelengths": 1.52, "electronic_permittivity": 2.3, "refractive_index_at_589_nm": 1.53, "abbe_number": 68, "onset_of_direct_absorption_at_1_per_μm_eV": 6.76, "onset_above_band_gap_eV": 0.55, "onset_of_direct_absorption_at_10_per_μm_eV": 6.81, "direct_absorption_at_589_nm_per_μm": 0, "efficiency_of_an_ideal_solar_cell_0.5_μm_thick_by_direct_absorption_percent": 0.0}, "measured": ["The measured electronic permittivity is 2.14, at room temperature, by infrared reflectivity (Dubrovin, thesis, 2021).", "Measured: electronic permittivity 2.3 (cubic perovskite).", "Measured: refractive index 1.477 (at 589 nm)."], "ground_state": {"method": "r²SCAN+U", "program": "dft", "energy_above_hull_meV_per_atom": 0, "magnetic_order": "antiferromagnetic"}, "notes_on_the_results": {"notes": ["Every transition is moved up by 1.09 eV, which makes the least direct gap 6.20 eV, as in HSE06. That is also its band gap.", "The transition across r²SCAN+U's least direct gap is forbidden or nearly so: its Kane energy 2|p|²/m is under 0.01 eV. No transition at that point up to 3.0 eV higher has a mean Kane energy of 1 eV.", "Direct absorption that is under 1 per μm, but can still matter in a thick piece, begins at the least direct gap of 6.20 eV.", "Up to 13 eV, the mean ε₂, smoothed, has peaks of 3.4 at 7.0 eV, 1.4 at 9.9 eV, 1.3 at 11.3 eV and 1.5 at 12.5 eV.", "The remaining notes are on the crystal's structure and ground state.", "Learned potentials relaxed some other structures of this formula and put them higher, and DFT didn't calculate them, so one may still be lower."]}, "run_times": {"this_property": ["HSE06 single point (10 atoms, 4×4×4 k-mesh, spin-polarised): 9 s on 16 vCPUs (Intel Xeon).", "r²SCAN+U single point with independent-particle optics, 2 runs (10 atoms, 7×7×7 k-mesh, spin-polarised): 17 s (1 k-point for the optics, 29 empty bands) and 2.2 min (40 empty bands) on 4 vCPUs (AMD EPYC).", "Together these used 12 vCPU-minutes."]}}